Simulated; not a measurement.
{"material": "amorphous B₄₇N₂₉Si₂₄ at 2.443 g/cm³", "family": "covalent amorphous films", "design": {"base": "B", "second": "Si", "second_percent": 24, "third": "N", "third_percent": 29, "fourth": null, "fourth_percent": 0, "packing": 87}, "nominal_atomic_percent": {"B": 47.0, "N": 29.0, "Si": 24.0}, "method": "One cell of this glass, which learned potentials quenched from the melt and DFT then relaxed. One cell's values scatter about the glass's. Springs hindered gas molecules from forming while it was hot, and where there is Si they also hinder any O from bonding to C or H. The density is an input. So fast a quench leaves far more dangling bonds than a real film has, and the composition may really crystallise or unmix. VASP then calculated the cells in r²SCAN+rVV10 at one k-point, without spin. A cell counts as relaxed if no force is over 0.15 eV/Å. A learned potential proposes how the ions follow a strain or a field, and directions in which it slides are pinned. That can leave one cell's modulus a fifth too high. The moduli are Voigt's averages, an upper bound. Neighbours are counted within 0.4 Å of the sum of their covalent radii but not across four-membered rings, and their means are over the atoms other than hydrogen. The mean bond length averages each kind of bond's median, and leaves out bonds to hydrogen. The formation energy is from the elements' crystals and molecules, whose runs had their own cutoff and k-meshes, with no correction. The electrons' responses are plain r²SCAN's. The spectrum is of independent electrons on a finer mesh, with the empty bands raised by HSE06's shift. The index is at 633 nm, from ε∞ in a finite field, with that spectrum's dispersion. A defect's absorption can pull a cell's index below √ε∞.", "check_against_measurements": {"summary": "Against measurements on deposited films, at their measured densities, this method's mean error, and its root-mean-square error in a change, were: Young's modulus 15% high and 31% (9 cases, and 4 with no value); index 31% high and 76% (10 cases, and 7 with no value); dielectric constant κ 4% low and 23% (13 cases, and 1 with no value). Over amorphous materials of all sorts, they were 1% high and 2% for 50 bond lengths, and 1% high and 13% for 53 coordination numbers. The index did no better than predicting no change. No formation energy or thermal conductivity was compared.", "properties": {"Young's modulus": {"bar": "missed, with an error in a change of 31%, against a bar of 22% and 143% for predicting no change", "least_change_taken_as_resolved": "37%"}, "dielectric constant κ": {"bar": "missed, with an error in a change of 23%, against a bar of 15% and 40% for predicting no change", "least_change_taken_as_resolved": "27%"}, "mean bond length": {"bar": "missed, with an error in a change of 2.7% among films, against a bar of 2% and 22% for predicting no change", "least_change_taken_as_resolved": "4%"}, "mean coordination number": {"bar": "missed, with an error in a change of 13% (15% among films), against a bar of 10% and 69% for predicting no change", "least_change_taken_as_resolved": "17%"}}, "failed": {"refractive index": "an error in a change of 76%, against a bar of 3.5% and 18% for predicting no change"}}, "atoms_in_the_cell": {"B": 47, "N": 29, "Si": 24}, "density_g_per_cm3": 2.443, "youngs_modulus_gpa": 192.866, "mean_coordination": 3.86, "mean_bond_length_angstrom": 1.791, "formation_energy_ev_per_atom": -0.351, "pressure_gpa": -1.965, "bulk_modulus_gpa": 114.093, "shear_modulus_gpa": 79.156, "hse06_gap_between_levels_at_gamma_ev": 0.257, "failures": ["It gave no response to a field. The electrons didn't reach self-consistency."], "structure_from_the_learned_potential": {"cubic_cell_side_angstrom": 10.259, "positions_angstrom": {"B": [[9.241, 0.703, 3.917], [4.856, 4.022, 9.069], [5.075, 9.191, 7.779], [7.051, 4.698, 6.4], [9.01, 3.286, 7.515], [9.502, 8.142, 8.179], [6.906, 2.954, 5.708], [4.064, 6.516, 8.244], [3.797, 6.929, 4.605], [9.543, 6.707, 5.864], [7.51, 8.555, 6.038], [4.902, 8.792, 1.617], [2.454, 3.994, 4.894], [0.315, 4.462, 5.955], [5.61, 6.584, 2.929], [6.502, 7.968, 7.401], [0.004, 8.049, 9.904], [0.068, 5.58, 8.012], [8.033, 8.856, 7.701], [5.073, 0.304, 6.625], [9.724, 1.006, 5.413], [4.878, 4.603, 4.958], [6.567, 1.241, 6.1], [9.849, 1.552, 6.991], [2.993, 6.958, 9.521], [0.572, 9.185, 8.722], [7.638, 5.127, 2.245], [9.666, 5.109, 3.753], [2.582, 2.724, 8.944], [1.074, 2.567, 0.555], [1.442, 3.944, 2.604], [4.633, 7.658, 7.02], [5.989, 8.071, 5.006], [9.382, 8.64, 1.082], [3.793, 3.346, 6.935], [3.797, 9.845, 0.735], [5.779, 10.175, 3.407], [1.721, 8.041, 9.186], [7.602, 8.869, 0.869], [6.241, 9.961, 5.2], [6.44, 9.52, 1.922], [3.135, 3.899, 0.745], [5.399, 1.865, 7.249], [9.484, 3.627, 1.722], [5.457, 4.817, 1.122], [9.87, 8.08, 2.675], [3.655, 4.947, 2.974]], "N": [[8.415, 3.183, 8.948], [7.703, 5.916, 9.247], [9.961, 2.506, 0.96], [8.697, 7.802, 5.289], [5.037, 3.071, 7.775], [4.692, 7.454, 2.016], [2.481, 4.378, 3.513], [0.04, 4.147, 2.839], [2.62, 2.789, 7.53], [10.102, 4.369, 7.345], [2.515, 7.438, 4.262], [1.519, 1.983, 9.578], [6.502, 7.423, 3.804], [6.287, 5.531, 2.053], [8.257, 4.238, 1.304], [5.893, 4.076, 10.228], [3.951, 4.91, 1.503], [8.405, 5.619, 3.35], [10.084, 5.571, 5.12], [3.725, 4.0, 5.625], [7.968, 3.596, 6.467], [1.934, 3.405, 1.351], [4.948, 5.428, 8.387], [3.517, 3.548, 9.697], [4.504, 5.729, 3.907], [1.226, 3.483, 5.454], [9.997, 6.877, 7.272], [6.195, 4.223, 5.296], [4.695, 7.586, 5.559]], "Si": [[1.66, 7.585, 2.661], [8.189, 0.408, 6.901], [5.059, 1.086, 0.963], [7.188, 0.611, 0.392], [7.598, 4.314, 9.945], [3.112, 0.412, 5.786], [8.204, 7.288, 3.638], [7.256, 1.187, 4.064], [8.235, 7.483, 9.741], [3.763, 0.493, 3.618], [9.928, 9.097, 4.462], [0.375, 0.877, 8.749], [3.728, 8.883, 9.323], [5.253, 2.124, 3.021], [8.965, 1.864, 9.932], [1.475, 2.043, 6.405], [6.538, 6.015, 7.857], [10.156, 10.232, 2.188], [2.278, 9.849, 2.031], [1.882, 8.755, 5.245], [1.232, 7.982, 7.266], [3.334, 6.721, 1.184], [1.024, 6.173, 9.767], [6.655, 9.35, 9.048]]}}, "structure_relaxed_by_dft": {"cubic_cell_side_angstrom": 10.259, "positions_angstrom": {"B": [[9.24, 0.703, 3.887], [4.879, 4.023, 9.104], [5.106, 9.168, 7.802], [7.13, 4.719, 6.351], [9.034, 3.24, 7.495], [9.515, 8.142, 8.151], [6.86, 2.965, 5.812], [4.093, 6.466, 8.236], [3.795, 6.931, 4.606], [9.548, 6.724, 5.853], [7.512, 8.565, 6.047], [4.817, 8.952, 1.949], [2.462, 3.991, 4.896], [0.318, 4.474, 5.958], [5.611, 6.616, 2.952], [6.511, 7.958, 7.364], [10.241, 8.089, 9.864], [0.051, 5.587, 8.03], [8.036, 8.865, 7.703], [5.083, 0.251, 6.588], [9.721, 1.062, 5.375], [4.891, 4.603, 4.987], [6.538, 1.247, 6.066], [9.845, 1.581, 6.998], [2.976, 6.887, 9.495], [0.599, 9.195, 8.668], [7.644, 5.16, 2.255], [9.675, 5.121, 3.764], [2.602, 2.714, 8.965], [1.089, 2.584, 0.575], [1.448, 3.966, 2.617], [4.648, 7.593, 7.021], [5.97, 8.122, 5.031], [9.322, 8.618, 1.042], [3.811, 3.299, 6.936], [3.752, 9.823, 0.71], [5.435, 10.016, 3.329], [1.712, 8.014, 9.192], [7.518, 8.838, 0.84], [6.21, 10.007, 5.195], [6.572, 9.65, 1.981], [3.145, 3.924, 0.756], [5.505, 1.866, 7.26], [9.498, 3.669, 1.733], [5.474, 4.842, 1.146], [9.867, 8.073, 2.648], [3.65, 4.986, 2.982]], "N": [[8.415, 3.181, 8.952], [7.725, 5.93, 9.238], [9.97, 2.549, 0.969], [8.707, 7.834, 5.276], [5.053, 3.023, 7.798], [4.693, 7.516, 2.078], [2.48, 4.418, 3.524], [0.045, 4.16, 2.859], [2.646, 2.741, 7.543], [10.13, 4.381, 7.35], [2.509, 7.44, 4.252], [1.533, 1.982, 9.6], [6.504, 7.445, 3.854], [6.294, 5.578, 2.065], [8.277, 4.284, 1.306], [5.911, 4.087, 0.004], [3.964, 4.943, 1.513], [8.407, 5.636, 3.372], [10.105, 5.594, 5.121], [3.747, 3.947, 5.621], [8.005, 3.582, 6.434], [1.949, 3.428, 1.367], [4.999, 5.397, 8.377], [3.531, 3.56, 9.71], [4.512, 5.73, 3.936], [1.239, 3.485, 5.458], [9.987, 6.88, 7.264], [6.218, 4.248, 5.305], [4.658, 7.604, 5.576]], "Si": [[1.661, 7.561, 2.645], [8.19, 0.408, 6.81], [5.041, 1.007, 0.915], [7.221, 0.65, 0.466], [7.617, 4.326, 9.956], [3.121, 0.426, 5.784], [8.205, 7.309, 3.628], [7.205, 0.685, 3.537], [8.238, 7.501, 9.745], [3.55, 0.517, 3.558], [9.959, 9.115, 4.431], [0.383, 0.879, 8.758], [3.691, 8.84, 9.304], [5.256, 2.031, 2.986], [8.982, 1.89, 9.953], [1.462, 2.038, 6.424], [6.583, 5.994, 7.836], [10.095, 10.186, 2.141], [2.187, 9.849, 1.946], [1.908, 8.751, 5.273], [1.275, 7.903, 7.257], [3.382, 6.784, 1.196], [1.004, 6.171, 9.806], [6.668, 9.346, 9.086]]}}, "run_times": ["melt and quenches on learned NEPs in LAMMPS, and an anneal on PET-MAD-S 1.6, 6 runs (100 atoms): 2,922 to 7,096 s each on 4 vCPUs (AMD EPYC, Intel Xeon).", "r²SCAN+rVV10 relaxation in VASP, 5 runs (100 atoms): 407 to 1,134 s each on 16 vCPUs (AMD EPYC, Intel Xeon).", "r²SCAN response to a field in VASP, 3 runs (100 atoms): 731 to 1,610 s each on 16 vCPUs (AMD EPYC, Intel Xeon).", "r²SCAN+rVV10 force constants in VASP, with no result: 241 s on 16 vCPUs (Intel Xeon).", "r²SCAN+rVV10 elastic constants in VASP, 5 runs (100 atoms): 603 to 1,476 s each on 16 vCPUs (AMD EPYC).", "HSE06 levels in VASP, 4 runs (100 atoms): 79 to 147 s each on 16 vCPUs (AMD EPYC, Intel Xeon).", "r²SCAN optical spectrum in VASP, 4 runs (100 atoms): 237 to 489 s each on 16 vCPUs (AMD EPYC, Intel Xeon).", "r²SCAN+rVV10 force constants in VASP, 2 runs (100 atoms): 388 to 409 s each on 16 vCPUs (Intel Xeon).", "r²SCAN response to a field in VASP, with no result: 3,175 s on 16 vCPUs (AMD EPYC)."]}